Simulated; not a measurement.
{"formula": "Ba2Cu3O5", "space_group": "Cmmm", "property": "effective masses", "method": {"name": "r²SCAN without spin–orbit coupling or phonons, as the bare bands' conductivity masses, averaged over each edge's carriers at 300 K", "program": "The DFT code and BoltzTraP2 26.3.1", "known_error": "We have no test on magnets or on bands as narrow as its electrons', whose masses depend strongly on the functional, and whose real carriers often hop as small polarons."}, "notes": ["A carrier's mass is the harmonic mean over directions.", "The distance to the next band is the least at one k-point, among the states within 0.1 eV of the edge.", "The masses are averaged over magnetic domains.", "The moments are held in their order, which a real crystal may have lost at 300 K. Another order, even of nearly the same energy, can halve or double a heavy mass.", "Values are capped at 50 mₑ. A heavier mass is only rough, and the interpolation's noise can make it far too light.", "The remaining notes are on the crystal's structure and ground state.", "r²SCAN can choose the wrong magnetic order, or give one to a crystal that really has none."], "caution": "Some of these results are doubtful; see the notes after them.", "structure": {"cell": {"a": 3.975, "b": 19.5, "c": 3.856}, "sites": [["Ba", "4i", 0, 0.1032, 0], ["Cu", "2c", 0.5, 0, 0.5], ["Cu", "4j", 0, 0.3017, 0.5], ["O", "2d", 0, 0, 0.5], ["O", "4j", 0, 0.2054, 0.5], ["O", "4j", 0, 0.3999, 0.5]], "relaxed_in": "r²SCAN", "starting_structure": "a calculated one from the Alexandria database"}, "values": {"electron_mass_mₑ": 4.0, "electron_masses_by_direction_mₑ": {"along a": 1.5, "along b": 11, "along c": "over 50"}, "electron_density_of_states_mass_mₑ": 12, "effective_density_of_conduction_states_at_300_K_per_cm3": 1e+21, "distance_to_the_next_conduction_band_of_its_spin_eV": 0.53, "hole_mass_mₑ": 0.72, "hole_masses_by_direction_mₑ": {"along a": 0.34, "along b": 0.83, "along c": "over 50"}, "hole_density_of_states_mass_mₑ": 3.2, "effective_density_of_valence_states_at_300_K_per_cm3": 1.5e+20, "distance_to_the_next_valence_band_of_its_spin_eV": 0.32}, "ground_state": {"method": "r²SCAN", "program": "dft", "energy_above_hull_meV_per_atom": 29, "magnetic_order": "antiferromagnetic"}, "notes_on_the_results": {"notes": ["Electrons: 1.54 mₑ along a, 11.4 along b and 77 along c, with a harmonic mean of 4.01. Their density-of-states mass, with all bands and valleys, is 11.9 mₑ. At the edge's own wavevector, the next band of its spin lies 0.84 eV higher. Among the states within 0.1 eV of the edge, that vertical distance falls to about 0.53 eV.", "Holes: 0.34 mₑ along a, 0.83 along b and 340 along c, with a harmonic mean of 0.72. Their density-of-states mass, with all bands and valleys, is 3.24 mₑ. At the edge's own wavevector, the next band of its spin lies 0.39 eV lower. Among the states within 0.1 eV of the edge, that vertical distance falls to about 0.32 eV.", "The gap of these bands, 0.56 eV, is well under HSE06's, 2.38, but HSE06 can overstate the gaps of such compounds, so either may be the nearer.", "The magnetic cell is twice as large as the crystal's primitive cell. That folds the bands, so the next band can be the same one, brought from another wavevector.", "The remaining notes are on the crystal's structure and ground state.", "Learned potentials relaxed some other structures of this formula and put them higher, and DFT didn't calculate them, so one may still be lower.", "Without a U, the gap in r²SCAN of a compound with moments on an open d shell can be several times too narrow."]}, "run_times": {"this_property": ["r²SCAN single point with band energies, 7 runs (20 atoms, 120 k-points, spin-polarised): from 18 s (bands at 2 k-points) to 72 s (bands at 320 k-points) on 16 vCPUs (AMD EPYC), summing to 5.4 min.", "BoltzTraP2, band interpolation and Boltzmann transport (20 atoms, 6 bands, 727 irreducible k-points): 29 s on 4 vCPUs (Intel Xeon).", "Together these used 88 vCPU-minutes."]}}